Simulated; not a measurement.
{"formula": "C17H12O3S", "space_group": "P2_1", "property": "refractive index and optical absorption", "method": {"name": "r²SCAN+rVV10 by independent particles, moved to HSE06's gap, without excitons, local fields, phonons or spin–orbit coupling", "program": "dft", "known_error": "In our tests on three crystals of molecules or rare-gas atoms the refractive index was 6 to 9% too high, partly because their relaxed cells are denser than the measured ones."}, "notes": ["Local fields, which are strong in a molecule or a molecular ion, would lower the index most along its bonds, and can halve the birefringence, though they hardly changed a carbonate's.", "The onsets rest on HSE06's gap, which is too narrow in such crystals, and leave out excitons, which lower a real edge and so take back much of that error, or reverse it. In our two tests, that gap lay 0.3 and 0.4 eV above the measured edge of absorption.", "Coordinates of k are in the reciprocal axes of the conventional cell."], "caution": "The crystal's structure or ground state is in some doubt; see the notes after the results.", "values": {"refractive_index_at_long_wavelengths": 1.97, "electronic_permittivity": 3.87, "refractive_index_at_589_nm": 1.71, "refractive_index_at_589_nm_by_polarisation": {"at 26° from c": 1.42, "along b": 1.89, "at 15° from a": 1.94}, "birefringence_at_long_wavelengths": 0.163, "birefringence_at_589_nm": 0.527, "abbe_number": null, "onset_of_direct_absorption_at_1_per_μm_eV": 1.93, "onset_above_band_gap_eV": 0.13, "onset_of_direct_absorption_at_10_per_μm_eV": 1.93, "direct_absorption_at_589_nm_per_μm": 9.7, "efficiency_of_an_ideal_solar_cell_0.5_μm_thick_by_direct_absorption_percent": 18.3}, "structure": {"cell": {"a": 10.794, "b": 5.38, "c": 11.258, "beta": 100.22}, "sites": [["C", "2a", 0.0212, 0.0132, 0.2599], ["C", "2a", 0.0783, 0.3605, 0.7006], ["C", "2a", 0.1164, 0.4337, 0.5854], ["C", "2a", 0.1357, 0.1653, 0.7657], ["C", "2a", 0.2115, 0.2821, 0.5392], ["C", "2a", 0.2244, 0, 0.7166], ["C", "2a", 0.238, 0.0363, 0.9992], ["C", "2a", 0.2507, 0.3523, 0.4329], ["C", "2a", 0.2568, 0.8257, 0.0725], ["C", "2a", 0.262, 0.0699, 0.6014], ["C", "2a", 0.3328, 0.2148, 0.0066], ["C", "2a", 0.3384, 0.2094, 0.3873], ["C", "2a", 0.3503, 0.9276, 0.5552], ["C", "2a", 0.369, 0.7953, 0.1527], ["C", "2a", 0.3882, -0.0035, 0.4483], ["C", "2a", 0.4464, 0.1822, 0.0847], ["C", "2a", 0.4645, 0.9724, 0.1588], ["H", "2a", 0.0068, 1.0268, 0.1617], ["H", "2a", 0.0241, 0.197, 0.3006], ["H", "2a", 0.1137, 0.9279, 0.2902], ["H", "2a", 0.1839, 0.6852, 0.0659], ["H", "2a", 0.2101, 0.5179, 0.3867], ["H", "2a", 0.3176, 0.3803, 0.9511], ["H", "2a", 0.3671, 0.2608, 0.3032], ["H", "2a", 0.3692, 0.5731, 0.7639], ["H", "2a", 0.3852, 0.6327, 0.2101], ["H", "2a", 0.3892, 0.7625, 0.6028], ["H", "2a", 0.457, 0.8855, 0.4127], ["H", "2a", 0.4796, 0.8203, 0.9106], ["O", "2a", 0.074, 0.6227, 0.5326], ["O", "2a", 0.2625, 0.8072, 0.7698], ["O", "2a", 0.4281, 0.4342, 0.7613], ["S", "2a", 0.0912, 0.0833, 0.9034]], "relaxed_in": "r²SCAN+rVV10", "starting_structure": "a measured one from the Crystallography Open Database"}, "ground_state": {"method": "r²SCAN+rVV10", "program": "dft", "energy_above_hull_meV_per_atom": 214, "magnetic_order": "none"}, "notes_on_the_results": {"notes": ["Every transition is moved up by 0.71 eV, which makes the least direct gap 1.93 eV, as in HSE06. The band gap in HSE06 is 1.80 eV, and without phonons nothing is absorbed between the two.", "The transition across r²SCAN+rVV10's least direct gap, at a point near k = (0.05, 0.37, 0.02), is weak: its Kane energy 2|p|²/m is 0.12 eV, as a mean over polarisations. The first transition at that point whose mean Kane energy is 1 eV or more lies 2.19 eV higher. But absorption is strong just above that gap, so the transition across the least direct gap doesn't describe the edge.", "Up to 9 eV, the mean ε₂, smoothed by 0.1 eV, has 5 peaks, of which the lowest in energy and the most prominent are 3.0 at 4.0 eV, 2.6 at 4.6 eV, 3.3 at 5.1 eV and 4.3 at 5.9 eV.", "Light of 589 nm lies above the direct gap, so the index there is the real part of a complex one, which we haven't tested and which can change fast with the wavelength. The mean index doesn't rise from 656 nm to 486, where it is 2.57 and 1.96, so it has no Abbe number.", "Sunlight (AM1.5G) offers 19.6 mA/cm² above the band gap of 1.80 eV, of which a film 500 nm thick on a mirror, with no reflection at its front, absorbs 13.3 by direct transitions. With only the radiative loss of a perfect absorber with that gap, a film's efficiency would be 18.3%.", "The remaining notes are on the crystal's structure and ground state.", "In our tests on crystals of molecules, so narrow a gap in r²SCAN+rVV10 was typically 25 to 40% narrower than HSE06's, which may itself be too narrow."]}, "run_times": {"this_property": ["HSE06 single point with band energies (66 atoms, 30 k-points, bands at 11 k-points): 2.6 min on 32 vCPUs (Intel Xeon).", "r²SCAN+rVV10 single point with independent-particle optics (66 atoms, 32 k-points, 16-point k-mesh for the optics, 261 bands, k·p interpolation between the k-points): 2.0 min on 16 vCPUs (Intel Xeon).", "r²SCAN+rVV10 single point with independent-particle optics (66 atoms, 32 k-points, 1 k-point for the optics, 79 empty bands): 68 s on 16 vCPUs (Intel Xeon).", "Together these used 2.2 vCPU-hours."]}}